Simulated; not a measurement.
{"material": "P2₁ HfZrO₄(001) on Im-3m W(100)", "what": "A dielectric film's permittivity, and the inverse capacitance of its ideal interface, calculated in r²SCAN+rVV10", "check_against_measurements": "The interface capacitance from this method failed its check against measurements, so it is only an ideal, abrupt interface's and shouldn't be taken for a real device's. On six measured capacitors it did worse than guessing, being about 60 m²/F too low for two of amorphous Al₂O₃, for which sapphire stood in, and from 7 too low to 9 too high for the others. The permittivities were far better than guessing, but also missed the bars that were set beforehand: the static one through a few crystals with soft modes, and the electronic one narrowly.", "cell": {"method": "Both lattices are from r²SCAN+rVV10 in VASP, and the electrode is strained to fit the film. This is the pair's smallest fit, whose faces needn't be those that would grow. The learned potential PET-MAD, with D3's dispersion, relaxed 32 placings and chose the endings and how the two lie. r²SCAN+rVV10 in our DFT code then relaxed the stack to 0.01 eV/Å, within any symmetry that it nearly had, and with the electrode's last 3 Å held where that potential left it. The DFT runs have no spin. It wasn't searched for unstable modes, and nothing tests whether the two would react.", "film": {"bulk_lattice_lengths_A": [5.039, 5.06, 5.247], "atoms": 120, "thickness_between_outer_atoms_A": 25.9, "plane_at_the_interface_before_relaxing": "2 O"}, "electrode": {"bulk_lattice_lengths_A": [3.159, 3.159, 3.159], "atoms": 35, "thickness_between_outer_atoms_A": 9.3, "plane_at_the_interface_before_relaxing": "5 W", "strain_in_the_plane": "+1.3% and +0.9%"}, "shortest_distance_across": "1.96 Å, from the electrode's W to the film's O"}, "warnings": ["The film is one ordered cell that stands in for an alloy, and its face is named on that cell's axes."], "definitions": "The permittivity is along the film's normal. For a film of thickness t, 1/C per area is t/(ε ε₀) plus this one interface's inverse capacitance, and a capacitor's other interface adds its own. t counts from where the film would begin if all its atoms had the density of its middle, and each Å by which that plane is moved into the film adds 11.29/ε m²/F. A negative value only means that the film acts thinner than t. The added oxide thickness is the same quantity in Å of SiO₂. The electrode's imperfect screening is included. A small part of that, the Fermi level's rise within its bands, was worked out from its levels outside the program. Here t counts from 1.27 Å above the electrode's highest atom. Our DFT code's own output counts t from the input's dielectric_boundary, midway between the two sides, and lacks that small part, so it prints another value.", "with_relaxed_ions": {"method": "r²SCAN+rVV10, on 4×4 k-points with 0.15 eV of Gaussian smearing. A charged sheet over the film draws in 3×10¹² electrons per cm², and the values come from a straight line through the potential's change in the film. The ions relax in its field, at 0 K, with the film free along its normal and in shear but clamped in its plane. Constant forces cancel those that the first relaxation left.", "program": "Our DFT code (PAW, 500 eV)", "known_error": "The permittivity was a median of 4% from measurements at room temperature, on 39 crystals, but four of the five measured above 30 came out 18 to 110% too high. The inverse capacitance failed its check, and in trials on about 40 stacks a thicker film, a tighter relaxation or an electrode's finer k-mesh moved it by up to 0.8 m²/F, but for one that then fell into another structure.", "errors_from_the_lines_bend_and_any_leak_alone": {"permittivity": 0.1, "inverse_capacitance_m2_per_F": 0.04}, "static_permittivity": 19.8, "inverse_interface_capacitance_m2_per_F": -0.3, "added_oxide_thickness_A": -0.1}, "with_frozen_ions": {"method": "r²SCAN+rVV10, on 4×4 k-points with 0.15 eV of Gaussian smearing. A charged sheet over the film draws in 3×10¹² electrons per cm², and the values come from a straight line through the potential's change in the film. The ions are frozen.", "program": "Our DFT code (PAW, 500 eV)", "known_error": "The permittivity was 5% too high on average, against 36 measured crystals. This inverse capacitance wasn't compared with measurements. A k-mesh twice as fine moved it by up to 0.3 m²/F on ten electrodes. VASP repeated it within 0.5 on five of the six stacks that had a value in both codes.", "errors_from_the_lines_bend_and_any_leak_alone": {"permittivity": 0.02, "inverse_capacitance_m2_per_F": 0.1}, "electronic_permittivity": 4.78, "inverse_interface_capacitance_m2_per_F": -1.5, "added_oxide_thickness_A": -0.5}, "bulk_crystal": {"method": "The dielectric response of the film's bulk crystal in r²SCAN+rVV10, along the film's normal, at 0 K and in a fixed cell", "program": "our DFT code", "known_error": "Against measurements, the electronic value was 5% too high on average (41 crystals). The static one was a median of 5% off (43), but up to 60% too high where a mode is soft, and over three times too high in rutile.", "pressure_at_this_lattice_GPa": 0.3, "static_permittivity": 19.9, "electronic_permittivity": 4.82}, "structure": {"about": "As relaxed above. The first 120 atoms are the film's.", "cell_in_the_plane_A": [[5.039, 5.06], [-5.039, 5.06]], "symbols": "O O Hf Hf O O O O Zr Zr O O O O Hf Hf O O O O Zr Zr O O O O Hf Hf O O O O Zr Zr O O O O Hf Hf O O O O Zr Zr O O O O Hf Hf O O O O Zr Zr O O O O Hf Hf O O O O Zr Zr O O O O Hf Hf O O O O Zr Zr O O O O Hf Hf O O O O Zr Zr O O O O Hf Hf O O O O Zr Zr O O O O Hf Hf O O O O Zr Zr O O W W W W W W W W W W W W W W W W W W W W W W W W W W W W W W W W W W W", "positions_A": "-0.03 6.26 42.57; 2.45 3.88 42.38; 1.17 2.48 41.65; 3.77 5.08 41.47; -2.38 6.61 40.77; 0.07 3.76 40.55; 0.06 1.24 39.99; 2.75 4.19 39.66; -1.24 7.57 39.03; 1.16 5.06 38.76; -2.88 6.79 38.14; -0.19 8.84 37.75; -0.22 6.32 37.40; 2.18 4.27 36.98; 1.14 2.51 36.41; 3.82 5.05 36.09; -2.24 6.83 35.53; 0.14 3.79 35.08; 0.14 1.26 34.82; 2.83 4.34 34.33; -1.22 7.57 33.78; 1.14 5.05 33.46; -2.92 6.87 32.91; -0.22 8.85 32.40; -0.24 6.32 32.19; 2.15 4.33 31.68; 1.13 2.52 31.15; 3.83 5.05 30.82; -2.22 6.86 30.29; 0.16 3.79 29.79; 0.15 1.26 29.58; 2.85 4.36 29.06; -1.21 7.58 28.52; 1.15 5.05 28.20; -2.92 6.88 27.65; -0.22 8.85 27.13; -0.23 6.33 26.93; 2.16 4.33 26.42; 1.14 2.53 25.90; 3.84 5.05 25.56; -2.22 6.87 25.01; 0.15 3.80 24.57; 0.16 1.27 24.30; 2.84 4.34 23.79; -1.21 7.58 23.25; 1.16 5.07 22.94; -2.89 6.87 22.32; -0.20 8.87 21.90; -0.26 6.34 21.64; 2.18 4.35 21.05; 1.03 2.60 20.66; 3.89 5.09 20.22; -2.51 6.82 19.58; 0.03 3.93 19.39; 0.05 1.43 19.02; 3.22 4.48 18.23; -0.18 8.06 17.64; 1.34 5.04 17.92; -1.78 7.04 17.02; -4.17 4.51 16.63; -0.03 1.20 42.57; -2.58 3.88 42.38; 1.17 7.54 41.65; -1.27 5.08 41.47; 2.66 6.61 40.77; 0.07 8.82 40.55; 0.06 6.30 39.99; -2.29 4.19 39.66; -1.24 2.51 39.03; -3.88 5.06 38.76; 2.15 6.79 38.14; -0.19 3.78 37.75; -0.22 1.26 37.40; -2.86 4.27 36.98; 1.14 7.57 36.41; -1.22 5.05 36.09; 2.80 6.83 35.53; 0.14 8.85 35.08; 0.14 6.32 34.82; -2.21 4.34 34.33; -1.22 2.51 33.78; -3.90 5.05 33.46; 2.12 6.88 32.91; -0.22 3.79 32.40; -0.24 1.26 32.19; -2.89 4.33 31.69; 1.13 7.58 31.15; -1.21 5.05 30.82; 2.82 6.86 30.29; 0.16 8.85 29.78; 0.15 6.32 29.58; -2.19 4.36 29.06; -1.22 2.52 28.52; -3.90 5.05 28.20; 2.12 6.89 27.66; -0.22 3.80 27.15; -0.23 1.26 26.93; -2.89 4.33 26.43; 1.14 7.59 25.89; -1.21 5.06 25.57; 2.81 6.85 25.03; 0.16 8.85 24.53; 0.15 6.32 24.30; -2.21 4.35 23.83; -1.21 2.54 23.27; -3.88 5.06 22.92; 2.14 6.87 22.38; -0.15 3.79 21.99; -0.27 1.27 21.64; -2.80 4.27 21.20; 1.14 7.58 20.67; -1.34 5.25 20.22; 2.70 6.80 19.60; 0.32 8.97 19.40; 0.14 6.44 19.02; -2.17 4.53 18.36; -1.32 2.73 17.97; -3.44 6.14 17.68; 1.80 7.01 17.06; 0.71 3.14 17.20; -2.66 4.18 6.00; 0.35 8.23 7.37; -2.67 4.18 8.98; 0.35 8.23 10.53; -2.66 4.18 12.10; 0.35 8.21 13.64; 4.54 5.16 15.16; 0.36 3.17 6.00; -1.66 2.15 7.37; 0.35 3.17 8.98; -1.66 2.15 10.53; 0.35 3.17 12.11; -1.66 2.13 13.67; -2.60 4.05 15.15; 1.37 6.20 6.00; -0.65 5.19 7.37; 1.36 6.20 8.98; -0.66 5.19 10.53; 1.36 6.19 12.08; -0.67 5.19 13.67; -1.61 7.23 15.08; 4.39 5.19 6.00; 2.37 4.18 7.37; 4.39 5.19 8.98; 2.36 4.18 10.53; 4.39 5.19 12.09; 2.37 4.20 13.71; 1.32 6.27 15.16; -1.66 7.21 6.00; -3.68 6.20 7.37; -1.66 7.21 8.98; -3.68 6.20 10.53; -1.67 7.22 12.07; -3.68 6.23 13.70; 0.19 3.23 15.26"}, "run_times": ["structure search with the learned potential PET-MAD and D3 (155 atoms): 253 s on 16 vCPUs (Intel Xeon).", "r²SCAN+rVV10 relaxation of the stack in our DFT code (155 atoms): 702 s on 32 vCPUs (AMD EPYC).", "r²SCAN+rVV10 gating of the stack with frozen ions in our DFT code (155 atoms): 705 s on 32 vCPUs (AMD EPYC).", "r²SCAN+rVV10 gating of the stack with relaxed ions in our DFT code (155 atoms): 5,331 s on 60 vCPUs (Intel Xeon).", "r²SCAN+rVV10 dielectric response of the bulk crystal in our DFT code (12 atoms): 72 s on 16 vCPUs (AMD EPYC)."]}